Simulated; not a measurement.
{"formula": "Sr2OsN4", "space_group": "P2_1/m", "property": "spin–orbit splittings at the band edges", "method": {"name": "r²SCAN with spin–orbit coupling", "program": "dft", "known_error": "In our tests on 11 semiconductors with no atom heavier than tellurium, r²SCAN's split-off energies were typically 5% under the measured ones (in Carrier and Wei, arXiv:cond-mat/0403409), while its gaps are usually too narrow, and its spin splittings have had only one test against measurement (Sakano et al., arXiv:1205.3005)."}, "notes": ["The bands, and so the gap, were made self-consistent with spin–orbit coupling, with no atom moved.", "The crystal has an inversion, which with time reversal keeps every level twofold, so no band's spins are split.", "Coordinates of k are in the reciprocal axes of the conventional cell.", "The remaining notes are on the crystal's structure and ground state.", "The gap in r²SCAN is typically 20 to 30% too narrow, by our tests."], "values": {"r²SCAN_gap_without_the_coupling_eV": 2.07, "r²SCAN_gap_with_the_coupling_eV": 2.07, "valence_top_at": "near k = (0.54, 0, −0.38)", "conduction_bottom_at": "Γ", "valence_spin_splitting_meV": 0, "valence_spin_splitting_coefficient_α_eV_Å": 0, "conduction_spin_splitting_meV": 0, "conduction_spin_splitting_coefficient_α_eV_Å": 0}, "structure": {"cell": {"a": 5.971, "b": 5.899, "c": 7.244, "beta": 108.7}, "sites": [["Sr", "2e", 0.2013, 0.25, 0.0312], ["Sr", "2e", 0.2917, 0.25, 0.5673], ["Os", "2e", 0.7636, 0.25, 0.2058], ["N", "2e", 0.562, 0.25, 0.3423], ["N", "2e", 0.6033, 0.25, 0.9525], ["N", "4f", 0.0453, 0.51, 0.7367]], "relaxed_in": "r²SCAN", "starting_structure": "a calculated one from the Alexandria database"}, "ground_state": {"method": "r²SCAN", "program": "dft", "energy_above_hull_meV_per_atom": 0, "magnetic_order": "none"}, "notes_on_the_results": {"notes": ["Without the coupling, neither edge is a threefold level that lies clear of the other bands, so no split-off energy is given."]}, "run_times": {"this_property": ["r²SCAN+SOC single point with band energies (14 atoms, 40 k-points, with a search for the band edges over many further k-points): 10 s on 16 vCPUs (Intel Xeon)."]}}